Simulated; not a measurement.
{"reaction": "PH2(nPr) → PH2 + nPr", "what": "Loss of nPr from propylphosphine as a radical, in the gas", "ligands": {"nPr": "propyl"}, "about": "Each species is calculated as one uncharged molecule in vacuum, in its lowest form found, whatever its form in a real solid, liquid or vapour. Molecules are chosen to fill series, and some have never been made.", "series": ["Loss of nPr from MH2(nPr) as a radical, in the gas", "Loss of X from PH2X as a radical, in the gas", "Loss of nPr from P(nPr)Z2 as a radical, in the gas"], "method": {"program": "The DFT code, in Gaussian basis sets, with all electrons and scalar relativity (X2C).", "structures": "Shapes, conformers and spins were searched with the learned potential OrbMol-v2. The lowest few of each spin were then relaxed in PBE0-D3(BJ), which also gave the harmonic vibrations. That used x2c-TZVPPall on C and H, and the energies' basis on other atoms.", "energies": "Single points on those structures, each with a search for lower electronic states, in x2c-TZVPPall (quadruple zeta from K on) with added diffuse functions, and with no counterpoise correction. Open shells are unrestricted, and so is a singlet where that lowers it. Each species has the spin that is lowest in ωB97M-V, which is the main method. ωB97M(2) is a double hybrid.", "CCSD(T)": "On restricted Hartree–Fock orbitals, in x2c-TZVPPall, plus MP2's change on going to x2c-QZVPPall with added diffuse functions. Hf to Hg instead have cc-pwCVTZ-PP and cc-pwCVQZ-PP, with core potentials. The valence is correlated, with any shells just under it, and the rest is frozen. It isn't extrapolated to a complete basis.", "thermal_terms": "An ideal gas at 1 bar, of rigid rotors with PBE0-D3(BJ)'s unscaled harmonic vibrations. The entropy of modes under about 100 cm⁻¹ is damped by Grimme's formula. Only one conformer counts, so entropies and free energies of floppy molecules are rough. All the methods share these terms, and the spin–orbit shift.", "charges_and_bond_orders": "Intrinsic charges and spin populations come from the DFT code's own form of intrinsic atomic orbitals, and bond orders are Wiberg–Mayer indices in similar orbitals.", "spin_orbit_coupling": "Only degenerate radicals' first-order lowering is counted, from their PBE0 orbitals, or for a free atom from the DFT code's built-in PBE atom."}, "check_against_measurements": "On 36 measured main-group bond enthalpies (nearly all to H, halogens or alkyls, and none of them to Ga or In), ωB97M-V is off by a mean of 10 kJ/mol (3.1%), and passes the marks that were set beforehand. Its changes between like molecules are 18% off, and 40 of the 40 clear ones have the right sign. The other methods' mean errors are PBE0-D3(BJ) 4.7% on 39, r²SCAN-D4 5.4% on 39, ωB97M(2) 3.3%, CCSD(T) 3.3% on 38. Cases that the two ωB97M functionals were probably fitted to don't count for those.", "check_of_the_search": "Of 139 random reactions that were searched again, with 2.5 times the effort and other random starts, 0 of 263 species and 2 of 32 saddles came out over 4 kJ/mol lower. The largest fall in a barrier was 41 kJ/mol (13%). The reaction enthalpies moved by a mean of 0.1 kJ/mol (0.04%). That leaves out 1 whose repeat hadn't ended.", "products_less_reactants": {"enthalpy_at_298_K_kJ_per_mol": {"ωB97M-V": 297.5, "PBE0-D3(BJ)": 286.0, "r²SCAN-D4": 266.6, "ωB97M(2)": 300.5, "CCSD(T)": 291.0}, "agreement": "The 5 values agree on its sign. They span 34 kJ/mol, or 11% of ωB97M-V's.", "its_parts_kJ_per_mol": {"ωB97M-V electronic energy": 317.3, "spin–orbit shift": 0.0, "PBE0-D3(BJ) zero-point energy": -26.6, "heating to 298 K": 6.8}, "PBE0-D3(BJ)_entropy_at_298_K_J_per_mol_K": 180, "ωB97M-V_Gibbs_energy_at_1_bar_kJ_per_mol": {"298 K": 244, "500 K": 207, "700 K": 170}, "D3(BJ)_dispersion's_part_of_PBE0's_value_kJ_per_mol": 8.3}, "the_broken_bond_in_PBE0-D3(BJ)": {"ligand": "nPr", "distances_Å": {"P–C": 1.851}, "bond_order": 1.0, "relaxed_force_constant_N_per_m": 275, "ligand's_intrinsic_charge_e": -0.14, "ligand's_Bader_charge_e": -0.45, "electronic_energy_to_part_the_unrelaxed_fragments_kJ_per_mol": 340, "their_relaxation_afterwards_kJ_per_mol": {"the rest": 0, "the ligand": -35}}, "ceilings_on_the_rate": {"method": "A rough ceiling, as no path was searched: the equilibrium constant, times the rate at which the two products would rejoin if every collision of hard spheres 5 Å across did so, and at most kT/h. A barrier to rejoining, a change of spin or the need to line up makes the real rate lower, perhaps by powers of ten. It's the forward rate alone, in the high-pressure limit, so a small molecule at a reactor's pressure can be far slower, and a surface far faster. The rates aren't checked against measurements, and an error of 10 kJ/mol changes one 8-fold at 300 °C. The methods share their entropies, whose error can be tenfold too, and isn't in the spread.", "200 °C": {"log10_of_the_rate_per_s": {"ωB97M-V": -13.5, "PBE0-D3(BJ)": -12.2, "r²SCAN-D4": -10.0, "ωB97M(2)": -13.8, "CCSD(T)": -12.7}, "spread_across_methods_in_powers_of_ten": 3.7, "in_ωB97M-V": {"set_by": "the products' parting", "ΔH_kJ_per_mol": 299, "log10_of_the_prefactor_of_exp(−ΔH/RT)_per_s": 19.5}}, "300 °C": {"log10_of_the_rate_per_s": {"ωB97M-V": -7.7, "PBE0-D3(BJ)": -6.7, "r²SCAN-D4": -4.9, "ωB97M(2)": -8.0, "CCSD(T)": -7.1}, "spread_across_methods_in_powers_of_ten": 3.1, "in_ωB97M-V": {"set_by": "the products' parting", "ΔH_kJ_per_mol": 299, "log10_of_the_prefactor_of_exp(−ΔH/RT)_per_s": 19.5}}, "400 °C": {"log10_of_the_rate_per_s": {"ωB97M-V": -3.7, "PBE0-D3(BJ)": -2.9, "r²SCAN-D4": -1.3, "ωB97M(2)": -4.0, "CCSD(T)": -3.2}, "spread_across_methods_in_powers_of_ten": 2.6, "in_ωB97M-V": {"set_by": "the products' parting", "ΔH_kJ_per_mol": 298, "log10_of_the_prefactor_of_exp(−ΔH/RT)_per_s": 19.4}}}, "species": [{"species": "PH2(nPr)", "name": "propylphosphine", "formula": "C3H9P", "spin": "singlet", "starts_relaxed": {"by the learned potential": 32, "by DFT, until clearly higher": 3}, "in_PBE0-D3(BJ)": {"bonds_to_the_centre": [{"ligand": "H", "count": 2, "distances_Å": {"P–H": 1.422}, "bond_order": 0.98, "relaxed_force_constant_N_per_m": 326, "ligand's_intrinsic_charge_e": -0.02}, {"ligand": "nPr", "count": 1, "distances_Å": {"P–C": 1.851}, "bond_order": 1.0, "relaxed_force_constant_N_per_m": 275, "ligand's_intrinsic_charge_e": -0.14}], "angles_degrees": {"C–P–H": [97], "H–P–H": [93]}, "centre's_charge_e": {"intrinsic": 0.17, "Bader": 1.48}, "dipole_moment_D": 1.4, "highest_filled_level_eV": -7.09, "orbital_gap_eV": 6.84, "zero_point_energy_kJ_per_mol": 293.5, "entropy_at_298_K_J_per_mol_K": 320, "strongest_harmonic_infrared_bands_[cm⁻¹,km/mol]": [[1095, 25], [1125, 17], [2386, 117], [3045, 59], [3118, 75]], "atoms_Å": "P 0.000 0.000 0.000; H -1.373 -0.340 -0.140; H -0.239 1.375 -0.271; C -0.984 0.956 4.012; C -1.097 0.916 2.497; C 0.024 0.124 1.846; H -1.014 -0.051 4.436; H -0.043 1.417 4.325; H -1.799 1.529 4.459; H -2.058 0.480 2.207; H -1.096 1.934 2.097; H 0.998 0.549 2.113; H 0.037 -0.903 2.224"}}, {"species": "PH2", "name": "phosphorus dihydride", "formula": "H2P", "spin": "doublet", "⟨S²⟩_in_ωB97M-V": 0.753, "starts_relaxed": {"by the learned potential": 8, "by DFT, until clearly higher": 3}, "in_PBE0-D3(BJ)": {"bonds_to_the_centre": [{"ligand": "H", "count": 2, "distances_Å": {"P–H": 1.423}, "bond_order": 1.0, "relaxed_force_constant_N_per_m": 329, "ligand's_intrinsic_charge_e": 0.01}], "angles_degrees": {"H–P–H": [91]}, "centre's_charge_e": {"intrinsic": -0.02, "Bader": 1.03}, "centre's_intrinsic_spin_population": 1.05, "dipole_moment_D": 0.58, "highest_filled_level_eV": -7.24, "orbital_gap_eV": 4.13, "zero_point_energy_kJ_per_mol": 35.3, "entropy_at_298_K_J_per_mol_K": 213, "strongest_harmonic_infrared_bands_[cm⁻¹,km/mol]": [[1116, 17], [2388, 48], [2398, 57]], "atoms_Å": "P 0.000 0.000 0.000; H -0.328 -0.285 1.355; H 1.155 -0.830 0.067"}}, {"species": "nPr", "name": "propyl radical", "formula": "C3H7", "smiles": "[CH2]CC", "spin": "doublet", "⟨S²⟩_in_ωB97M-V": 0.753}], "run_times": ["search over shapes, conformers and spins, with the learned potential OrbMol-v2, 3 runs (3 to 13 atoms): 6 to 22 s each on 4 vCPUs (AMD EPYC).", "PBE0-D3(BJ) relaxations and vibrations, in the DFT code, 3 runs (3 to 13 atoms): 12 to 75 s each on 4 vCPUs (AMD EPYC).", "single points in four functionals, with PBE0's charges and bond orders, in the DFT code, 3 runs (3 to 13 atoms): 11 to 78 s each on 4 vCPUs (AMD EPYC).", "CCSD(T) in a triple-zeta basis, and MP2 in a quadruple-zeta one, in the DFT code (13 atoms): 32 s on 16 vCPUs (AMD EPYC).", "CCSD(T) in a triple-zeta basis, and MP2 in a quadruple-zeta one, in the DFT code (3 atoms): 4 s on 4 vCPUs (AMD EPYC).", "CCSD(T) in a triple-zeta basis, and MP2 in a quadruple-zeta one, in the DFT code (10 atoms): 22 s on 8 vCPUs (AMD EPYC).", "PBE0-D3(BJ) single points of the two unrelaxed fragments, in the DFT code (3 atoms): 6 s on 4 vCPUs (AMD EPYC)."]}